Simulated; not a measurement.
{"kind": "a ferroelectric domain wall's energy and its barrier to moving", "material": "Hf₀.₅Zr₀.₅O₂ (ordered, in planes that alternate along a)", "phase": "the polar orthorhombic phase (Pca2₁), with its long axis a, its polar and spacer layers of oxygen stacked along b, and its polar axis c. Its non-polar parent is taken as the cubic fluorite", "condition": "on its own relaxed lattice", "wall": "180° wall on (100), with the tetragonal pattern kept and the polar layers shifted by half a cell", "domains": "B is A under the operation (a,−b,−c) about a cation's site of the cubic fluorite. The tetragonal pattern is the oxygen columns' alternating shift along a.", "route": "As the wall moves, each oxygen stays within its own tetrahedron of cations.", "method": "Plane-wave PAW DFT at 0 K, with no applied field and no zero-point energy, in our DFT code, whose builds are named with the runs below. The main method is r²SCAN+rVV10, on whose forces the structures were relaxed. The periodic cell has 120 sites and two walls, and is 53 Å long. Its first two vectors are the single domain's, and its third was free. The two domains were joined at a plane and relaxed, from 1 start. The learned potential PET-MAD then relaxed 15 shaken or shifted copies of one wall, and found no other low form that passed our tests. The step is a climbing elastic band of 7 images, on which one wall moves by 5.25 Å to its next like place, everywhere at once. PET-MAD relaxed 6 starting paths, and DFT 1 of them, with steps that the potential proposed. For those starts and steps, a rough term for long-range electric fields was added to the potential. All that was done again in r²SCAN and PBEsol, each from its own relaxed crystal. The values in LDA and HSE06 are single points on the main method's structures, stretched to each one's own lattice, which tend to agree better than separate relaxations would. Our DFT code's energies are on a 4×4×1 k-mesh through Γ, where the relaxations had it shifted, at a cutoff of 540 eV (510 in HSE06). Its search for lower electronic states was on for each of those points, which were closed shells, without spin. A real wall moves far more easily, by small nuclei and with the help of heat.", "numerical_checks": "In a few early wurtzites and PbTiO₃, VASP's wall energies and barriers on the same structures lay within 3% of these. In 19 walls a search three times as wide changed no energy by over 0.1%, and lowered no barrier by over 3.4 mJ/m² (7%). In short cells of 17 wurtzites and PbTiO₃ the RPA's wall energies lay 3 to 14% over r²SCAN's, and its barriers within 9%. In AgI, CuI and CuBr its energies were 25 to 290% higher, and its barriers up to 41%. In nine fluorites its energies lay within 3%, but for the Pbca wall's, which were about 10 mJ/m² (35 to 71%) lower, and its barriers were up to 54% higher. In longer cells GaN's values moved by under 1%, and the energy and barrier of PbTiO₃'s 90° wall by 1.5 and 11%.", "series": ["Domain walls in Hf₀.₅Zr₀.₅O₂ (ordered, in planes that alternate along a), on its own relaxed lattice, changing the wall", "The 180° wall on (100), with the tetragonal pattern kept and the polar layers shifted by half a cell, moving so that each oxygen stays within its own tetrahedron of cations, in crystals of the fluorite family on their own lattices, changing the crystal"], "lab_check": "No measured wall energy, barrier or binding energy was found for HfO₂ or ZrO₂, so these values are unchecked. Of the first twelve 180° walls calculated in Hf₀.₅Zr₀.₅O₂, the main method's lowest is the one that is locally Pbca, which is the one that has been imaged (PMC8814215). That is a weak test, since earlier calculations agree. A preprint's line scans find more La at two of HfO₂'s walls than in the domains (arXiv:2603.15041), and our mark, set beforehand, was that La paired with a vacancy binds by over 0.05 eV at more than half of the walls. It does so at four of the six that were calculated, one of them by only 0.07 eV, and the other two give no binding, since the vacancy hops. That too is weak, as it tests only a sign, and our rule for telling a hop was settled after those runs.", "doubts": ["Some of these results are doubtful; see the notes after them."], "wall_energy_mJ_per_m2": {"r²SCAN+rVV10": 435.5, "r²SCAN": 375.5, "PBEsol": 403.6, "LDA": 473.6, "HSE06": 360.1}, "barrier_to_one_step_mJ_per_m2": {"r²SCAN+rVV10": 5.5, "r²SCAN": 8.4, "PBEsol": 14.0, "LDA": 11.1}, "frame": "The wall lies in the xy plane, with the domain A above it and B below, and a step moves it upwards, so that B grows. From the non-polar parent, A's cations are shifted against its anions towards +x, and B's towards −x, and at a 90° wall both towards +z as well. A row is a line of atoms along x.", "in_r²SCAN+rVV10": {"single_domain": {"lattice_Å": {"a": 5.251, "b": 5.039, "c": 5.063}, "change_of_polarisation_as_the_wall_passes_by_Berry_phases_µC_per_cm2": 108.0}, "expansion_across_the_wall_pm": 12, "offset_of_A's_cation_lattice_from_B's_along_x_and_y_pm": [-22, 0], "rows_across_the_wall": {"columns": "element, height above the wall (Å), shift along x (Å) from the middle of its four cations in the cubic parent", "rows": ["O -6.5 0.011", "O -6.5 0.524", "O -3.9 0.022", "O -3.9 0.467", "O -1.2 -0.041", "O -1.2 0.346", "O 1.4 -0.360", "O 1.4 0.031", "O 4.0 -0.472", "O 4.0 -0.021", "O 6.6 -0.530", "O 6.6 -0.010"]}, "bonds_and_charges": {"about": "An ion's neighbours are the counter-ions within 1.27 times the mean of its three shortest bonds.", "in_a_domain": {"Zr": {"ions_by_number_of_neighbours": {"7": 2}, "shortest_mean_longest_bond_Å": [2.036, 2.159, 2.251], "least_and_most_Bader_charge": [2.69, 2.69]}, "O": {"least_and_most_Bader_charge": [-1.36, -1.34]}, "Hf": {"ions_by_number_of_neighbours": {"7": 2}, "shortest_mean_longest_bond_Å": [2.029, 2.144, 2.23], "least_and_most_Bader_charge": [2.73, 2.73]}}, "within_2.9_Å_of_the_wall": {"Zr": {"ions_by_number_of_neighbours": {"7": 4}, "shortest_mean_longest_bond_Å": [2.032, 2.172, 2.54], "least_and_most_Bader_charge": [2.69, 2.7]}, "O": {"least_and_most_Bader_charge": [-1.38, -1.34]}, "Hf": {"ions_by_number_of_neighbours": {"7": 2}, "shortest_mean_longest_bond_Å": [2.028, 2.153, 2.332], "least_and_most_Bader_charge": [2.73, 2.73]}}, "the_same_at_the_top_of_the_step": {"O": {"least_and_most_Bader_charge": [-1.38, -1.33]}, "Zr": {"ions_by_number_of_neighbours": {"7": 2}, "shortest_mean_longest_bond_Å": [2.038, 2.169, 2.454], "least_and_most_Bader_charge": [2.69, 2.7]}, "Hf": {"ions_by_number_of_neighbours": {"6": 1, "7": 1}, "shortest_mean_longest_bond_Å": [2.03, 2.128, 2.317], "least_and_most_Bader_charge": [2.72, 2.74]}}}, "step": {"wall's_area_in_the_cell_Å2": 25.5, "images'_energies_meV": [0, 7, 8, 7, 2, 7, 9, 8, 2], "share_of_the_step's_dipole_by_formal_charges": [0.0, 0.15, 0.29, 0.41, 0.51, 0.6, 0.71, 0.86, 1.0], "furthest_move": "O, by 0.71 Å", "order": "The cell's 4 moving rows go one after another.", "field_that_would_tilt_every_image_below_the_start_to_first_order_MV_per_cm": 0.5}}, "in_r²SCAN": {"lattice_Å": {"a": 5.266, "b": 5.051, "c": 5.078}, "change_of_polarisation_as_the_wall_passes_by_Berry_phases_µC_per_cm2": 103.9}, "in_PBEsol": {"lattice_Å": {"a": 5.242, "b": 5.034, "c": 5.056}, "change_of_polarisation_as_the_wall_passes_by_Berry_phases_µC_per_cm2": 109.0}, "band_edges": {"about": "On the k-mesh, with the potentials lined up in the middles of the domains.", "r²SCAN+rVV10": {"gap_of_a_single_domain_eV": 4.607, "gap_of_the_cell_with_walls_eV": 4.56, "shifts_of_its_valence_and_conduction_edges_eV": [0.0, -0.04]}, "HSE06": {"gap_of_a_single_domain_eV": 5.734, "gap_of_the_cell_with_walls_eV": 5.693, "shifts_of_its_valence_and_conduction_edges_eV": [0.0, -0.04]}}, "structure_in_r²SCAN+rVV10": {"about": "The atoms within 5.5 Å of the plane where the domains were joined, in Å.", "cell": [[5.063, 0.0, 0.0], [0.0, 5.039, 0.0], [-0.001, 0.0, 52.75]], "atoms": ["Hf 0.123 0.082 -5.129", "Hf 2.668 2.440 -5.444", "O 1.859 4.056 -4.536", "O 4.376 4.100 -3.448", "O 1.409 1.408 -3.784", "O 3.938 1.445 -4.130", "Zr 0.084 2.450 -2.507", "Zr 2.667 0.049 -2.778", "O 1.707 3.588 -1.799", "O 4.176 3.619 -0.939", "O 1.270 1.190 -0.989", "O 3.838 1.199 -1.527", "Hf -0.052 0.077 0.146", "Hf 2.619 2.598 -0.120", "O 1.290 3.702 1.021", "O 3.788 3.710 1.547", "O 0.851 1.060 1.832", "O 3.445 1.089 0.954", "Zr -0.089 2.577 2.804", "Zr 2.489 -0.066 2.532", "O 1.168 3.932 3.815", "O 3.702 3.969 4.150", "O 0.712 1.544 4.564", "O 3.256 1.586 3.466", "Hf -0.091 -0.077 5.469", "Hf 2.454 2.604 5.152"]}, "notes_on_the_results": {"doubts": ["In r²SCAN: Even in the middles of the domains, atoms lie up to 0.06 Å from the perfect crystal's places, so the two walls may feel each other.", "In PBEsol: Even in the middles of the domains, atoms lie up to 0.06 Å from the perfect crystal's places, so the two walls may feel each other.", "The functionals' separate relaxations may have ended in unlike forms of the wall, so part of their spread may come from the search.", "So flat a band is near the limit of its relaxation. "]}, "run_times": ["r²SCAN+rVV10 relaxation of the unit cell in our DFT code, with starts or steps proposed by the learned potential PET-MAD, and its Berry phases (12 atoms): 67 s on 8 vCPUs (AMD EPYC).", "r²SCAN+rVV10 relaxations and elastic bands of a clean wall in our DFT code, with starts or steps proposed by the learned potential PET-MAD and a rough term for long-range fields (120 atoms): 2,411 s on 16 vCPUs (Intel Xeon).", "r²SCAN+rVV10 single points in our DFT code, with a search for lower electronic states (120 atoms): 2,288 s on 16 vCPUs (Intel Xeon).", "LDA relaxation of the unit cell in our DFT code, with starts or steps proposed by the learned potential PET-MAD, and its Berry phases (12 atoms): 161 s on 8 vCPUs (Intel Xeon).", "LDA single points in our DFT code, with a search for lower electronic states (120 atoms): 177 s on 16 vCPUs (Intel Xeon).", "HSE06 relaxation of the unit cell in our DFT code, with starts or steps proposed by the learned potential PET-MAD (12 atoms): 289 s on 8 vCPUs (Intel Xeon).", "HSE06 single points in our DFT code, with a search for lower electronic states (120 atoms): 6,852 s on 32 vCPUs (Intel Xeon).", "r²SCAN relaxation of the unit cell in our DFT code, with starts or steps proposed by the learned potential PET-MAD, and its Berry phases (12 atoms): 382 s on 8 vCPUs (Intel Xeon).", "r²SCAN relaxations and elastic bands of a clean wall in our DFT code, with starts or steps proposed by the learned potential PET-MAD and a rough term for long-range fields (120 atoms): 5,131 s on 16 vCPUs (Intel Xeon 6975P-C).", "r²SCAN single points in our DFT code, with a search for lower electronic states (120 atoms): 1,330 s on 16 vCPUs (AMD EPYC 9755).", "PBEsol relaxation of the unit cell in our DFT code, with starts or steps proposed by the learned potential PET-MAD, and its Berry phases (12 atoms): 91 s on 8 vCPUs (AMD EPYC).", "PBEsol relaxations and elastic bands of a clean wall in our DFT code, with starts or steps proposed by the learned potential PET-MAD and a rough term for long-range fields (120 atoms): 4,854 s on 16 vCPUs (Intel Xeon).", "PBEsol single points in our DFT code, with a search for lower electronic states (120 atoms): 238 s on 16 vCPUs (Intel Xeon)."]}